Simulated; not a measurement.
{"formula": "Rb3NaCe3S8", "space_group": "R-3m", "property": "Bader charges", "method": {"name": "r²SCAN+rVV10, with Bader's analysis of the density", "program": "our DFT code", "known_error": "In our tests on over 100 crystals, our DFT code's and VASP's mean charges of an element differed by 0.01 e in the median, and by about 0.3 e at most, in perchlorates, where our DFT code's match a calculation with all the electrons."}, "notes": ["Sites are numbered by element in the order of the structure's list, and are given only where an element's atoms differ by 0.05 e or more.", "A Bader charge is not an oxidation state: in a salt it's usually smaller, and in an alloy it also counts how the atoms share the space.", "Our own script averages the atoms' charges, and gives any maximum of the density on a bond between two like atoms of a non-metal or metalloid to those atoms.", "The remaining notes are on the crystal's structure and ground state.", "r²SCAN leaves the 4f electron of trivalent Ce at the Fermi level, which can make an insulator a metal. A partly filled 4f shell has several states in r²SCAN, and a calculation can end in one that is up to 0.1 eV per atom above the lowest.", "The gap in r²SCAN+rVV10 is typically 20 to 30% too narrow, by our tests."], "caution": "The crystal's structure or ground state is in some doubt; see the notes after the results.", "values": {"mean_charges_e": {"Rb": 0.82, "Na": 0.86, "Ce": 1.97, "S": -1.15}, "charges_of_unlike_sites_e": {"S1": -1.2, "S2": -1.14}, "mean_basin_volumes_Å3": {"Rb": 29.0, "Na": 9.2, "Ce": 18.7, "S": 34.8}}, "structure": {"cell": {"a": 8.208, "c": 22.666}, "sites": [["Rb", "9d", 0.5, 0, 0.5], ["Na", "3a", 0, 0, 0], ["Ce", "9e", 0.5, 0, 0], ["S", "6c", 0, 0, 0.2676], ["S", "18h", 0.1562, 0.8438, 0.6036]], "relaxed_in": "r²SCAN+rVV10", "starting_structure": "a calculated one from the Alexandria database"}, "ground_state": {"method": "r²SCAN+rVV10", "program": "our DFT code", "energy_above_hull_meV_per_atom": 68, "magnetic_order": "none"}, "notes_on_the_results": {"notes": ["The basins leave out 2% of the cell, where the density is under 0.001 electrons per bohr³.", "The remaining notes are on the crystal's structure and ground state.", "Its Ce comes out tetravalent, with no moment, which is doubtful in a compound without N, O, F or Cl: in our tests Ce was trivalent in all 30 such compounds that had a gap and a measured structure, though most of their formulas ask for that. So the real crystal, if it exists, may have moments on Ce, and then a narrower gap or none, whatever the method's usual error."]}, "run_times": {"this_property": ["Our DFT code, r²SCAN+rVV10 single point with Bader charges (15 atoms, 108 k-points): 70 s on 4 vCPUs (Intel Xeon)."]}}